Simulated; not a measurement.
{"formula": "Y(SH)3", "space_group": "P6_3/m", "property": "refractive index and optical absorption", "method": {"name": "r²SCAN by independent particles, moved to HSE06's gap, without excitons, local fields, phonons or spin–orbit coupling", "program": "dft", "known_error": "In our tests on 54 crystals with direct gaps over 1.2 eV, it missed the refractive index measured below the gap by 3% on average, while Abbe numbers were about a quarter too high, and absorption near the edge was often only half the measured."}, "notes": ["The onsets share the error of HSE06's gap. In our tests on 150 semiconductors to which it gave 1 to 4 eV, HSE06 missed the measured gap by 0.3 eV on average, and was up to about 1 eV too narrow in ionic ones.", "The remaining notes are on the crystal's structure and ground state.", "The gap in r²SCAN is typically 20 to 30% too narrow, by our tests."], "structure": {"cell": {"a": 7.868, "c": 4.146}, "sites": [["Y", "2c", "1/3", "2/3", 0.25], ["H", "6h", 0.2534, 0.1172, 0.25], ["S", "6h", 0.407, 0.0872, 0.25]], "relaxed_in": "r²SCAN", "starting_structure": "a calculated one, made by putting other elements into a structure from the Materials Project or the Crystallography Open Database and relaxing it with the learned potential PET-OMat"}, "values": {"refractive_index_at_long_wavelengths": 2.16, "electronic_permittivity": 4.65, "refractive_index_at_589_nm": 2.23, "refractive_index_at_589_nm_by_polarisation": {"across c": 2.23, "along c": 2.24}, "birefringence_at_long_wavelengths": 0.002, "birefringence_at_589_nm": 0.005, "abbe_number": 21, "onset_of_direct_absorption_at_1_per_μm_eV": 4.13, "onset_above_band_gap_eV": 0.91, "onset_of_direct_absorption_at_10_per_μm_eV": 4.59, "direct_absorption_at_589_nm_per_μm": 0, "efficiency_of_an_ideal_solar_cell_0.5_μm_thick_by_direct_absorption_percent": 0.1}, "ground_state": {"method": "r²SCAN", "program": "dft", "energy_above_hull_meV_per_atom": 17, "magnetic_order": "none"}, "notes_on_the_results": {"notes": ["Every transition is moved up by 0.62 eV, which makes the least direct gap 3.22 eV, as in HSE06. That is also its band gap.", "The transition across r²SCAN's least direct gap, at Γ, is forbidden or nearly so: its Kane energy 2|p|²/m is under 0.01 eV. The first transition at that point whose mean Kane energy is 1 eV or more lies 1.66 eV higher.", "Direct absorption that is under 1 per μm, but can still matter in a thick piece, begins at the least direct gap of 3.22 eV.", "The polarisations' onsets lie close together: their spread, from where one reaches 1 per μm to where all do, is 0.03 eV.", "Up to 10 eV, the mean ε₂, smoothed by 0.1 eV, has a peak of 8.6 at 5.9 eV."]}, "run_times": {"this_property": ["HSE06 single point with band energies (14 atoms, 54 k-points, bands at 1 k-point): 6 s on 16 vCPUs (Intel Xeon 6975P-C).", "r²SCAN single point with independent-particle optics (14 atoms, 112 k-points, 89 bands, k·p interpolation between the k-points): 37 s on 4 vCPUs (Intel Xeon).", "r²SCAN single point with independent-particle optics (14 atoms, 112 k-points, 1 k-point for the optics, 34 empty bands): 11 s on 4 vCPUs (Intel Xeon).", "Together these used 4.8 vCPU-minutes."]}}